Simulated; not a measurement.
{"material": "Y₃Si₅ on In₂AsP(110)", "family": "semiconductors under one contact", "design": {"semiconductor": "In2AsP", "face": "(110)", "contact": "Y3Si5"}, "name": "Y₃Si₅ on In₂AsP(110)", "semiconductor": "In2AsP", "semiconductor_face": "(110)", "contact": "Y3Si5", "contact_structure": "AlB₂ type with ordered vacancies", "contact_space_group": "P-62m", "spin": "none, so any magnetic order is left out", "terminating_element": null, "segregated_element": null, "method": "Periodic cells of alternating semiconductor and contact, each with two interfaces and its own orientation of the contact, which takes the strain. The learned potential PET-MAD chose each cell's endings and arrangement. Our DFT code then relaxed all but the semiconductor's middle in r²SCAN (PAW, 480 eV). A barrier joins r²SCAN's Fermi level to the bulk's HSE06 band edges through the electrostatic potential in that middle, with spin–orbit coupling in the valence edge. It and the interface energy are means of the cell's two interfaces. The interface energy is against the bulk semiconductor and the strained contact, whose strain energy is the learned potential's, at the chemical potentials given, which are in the middle of any range that is left free, and against the pure element for any added atoms. That with no reservoir has each cell at the potentials that favour it least, of those that the two crystals allow with the difference between the two mixed elements held as given. A relaxation has settled once its forces are under 0.12 eV/Å and the next step promises under 0.03 eV, or once they are under 0.35 eV/Å and two steps have gained under 0.03 eV.", "check_against_measurements": {"summary": "The calculated electron barriers were compared with 84 published values, for cleanly laid metals and a few silicides on 16 semiconductors, and their difference between two semiconductors under one contact was 0.42 eV off (root mean square), or 0.38 eV without two partly finished cases. Diamond, SiC, GaN and ZnO were then set aside, as their barriers had been 0.6 to 1.2 eV off in separate checks of changing the contact, and on the other eleven it was 0.30 eV off, against 0.58 eV for predicting none, with barriers that were 0.16 eV too low on average, and nearly 0.4 eV on ZnS, ZnTe and CdTe. The difference between two contacts on one III–V crystal was worse than predicting none, and so was that between two nitrides or other such compounds on Si or Ge. On Ge, counting a later comparison, six of the seven contacts that were calculated under 0.35 eV measure 0.49 to 0.60. The ordered alloys, InAs, GaSb, AlSb, AlP, BP, BAs, BeTe, CdSe, the polar faces of CdS, compound contacts on any of these but Si and Ge, hole barriers, interface energies and the effect of changing the face are unchecked.", "properties": {"electron barrier": {"bar": "missed, with an error in a change of 0.42 eV, against a bar of 0.40 and 1.50 for predicting no change, once two partly finished cases are counted", "least_change_taken_as_resolved": "0.45 eV"}}, "failed": {"a barrier's change between two contacts on one III–V crystal": "an error in a change of 0.22 eV, against a bar of 0.40 and 0.17 for predicting no change", "a barrier's change between two nitrides or other such compounds on Si or Ge": "an error in a change of 0.36 eV, against a bar of 0.40 and 0.26 for predicting no change"}}, "notes": ["arsenic's chemical potential is against its layers as r²SCAN relaxed them, which lie much further apart than in grey arsenic", "every interface is clean and at 0 K; the search lets the outer 3 to 4 Å of each crystal mix, which for a reactive metal can take up most or all of the contact, as that may be only 11 Å thick", "the search is short and can miss the lowest arrangement, and the barriers have no image lowering or band bending", "the k-mesh is shifted to leave out the zone's centre, so states at a band's very edge aren't sampled; a negative barrier means that the Fermi level lies in the band, and its size is rough", "VASP supplied the band edges' small steps from the k-mesh to the true extrema, and the spin–orbit shift", "the two mixed elements' chemical potentials differ as the energies of formation of InAs and InP do, or as nearly as the contact allows", "In₂AsP is an ordered crystal, which stands for the alloy with equal parts"], "caution": "Some of these results are doubtful; see the notes after them.", "electron_barrier_eV": -0.35, "hole_barrier_eV": 1.1, "hse06_band_gap_eV": 0.75, "interface_energy_J_per_m2": -0.17, "interface_energy_with_no_reservoir_J_per_m2": 0.45, "values_are": "means over the cells", "cells_without_a_result": 0, "barrier_standard_error_eV": 0.14, "barrier_standard_error_is": "from the 0.14 eV by which such a contact's cells usually scatter", "chemical_potentials_against_the_elements_eV": {"In": -0.37, "As": -0.39, "P": -0.37, "Y": -0.96, "Si": -0.58}, "cells": [{"contact_face": "(11-20)", "contact_strains_percent": [4.4, 2.0], "area_angstrom2": 102.0, "formula": "As24In50P29Si40Y31", "electron_barrier_eV": -0.35, "hole_barrier_eV": 1.1, "interface_energy_J_per_m2": -0.17, "k_mesh": [4, 2, 1], "largest_force_eV_per_angstrom": 0.095, "relaxation_settled": true, "thickest_mixed_layer_angstrom": 1.7, "contact_atoms": 71, "contact_atoms_over_3.6_angstrom_from_the_semiconductors": 44, "structure_from_the_learned_potential": {"lattice_angstrom": [[8.496, 0.0, 0.0], [0.0, 12.002, 0.0], [-2.146, 5.109, 42.14]], "species": ["Si", "Si", "Si", "Si", "Si", "Si", "Si", "Si", "Si", "Si", "Si", "Y", "Y", "Y", "Y", "Y", "Y", "P", "In", "Y", "In", "P", "P", "In", "P", "P", "In", "As", "As", "In", "As", "In", "As", "In", "In", "In", "P", "P", "In", "P", "P", "In", "In", "As", "As", "As", "As", "In", "In", "In", "In", "In", "P", "In", "P", "In", "P", "In", "P", "As", "As", "As", "As", "In", "In", "In", "In", "In", "P", "In", "P", "In", "P", "In", "P", "As", "As", "As", "As", "In", "In", "In", "In", "In", "P", "In", "P", "In", "P", "In", "P", "In", "In", "In", "In", "As", "As", "As", "As", "In", "In", "P", "P", "P", "P", "In", "In", "In", "In", "As", "As", "In", "In", "As", "As", "In", "In", "P", "P", "P", "Y", "Y", "Y", "Y", "Y", "Y", "Si", "P", "Si", "Si", "Si", "Si", "Si", "Si", "Si", "Si", "Y", "Y", "Y", "Y", "Y", "Y", "Si", "Si", "Si", "Si", "Si", "Si", "Si", "Si", "Si", "Si", "Y", "Y", "Y", "Y", "Y", "Y", "Si", "Si", "Si", "Si", "Si", "Si", "Si", "Si", "Si", "Si", "Y", "Y", "Y", "Y", "Y", "Y"], "cartesian_positions_angstrom": [[4.262, 11.286, -16.797], [8.51, 11.238, -16.642], [4.266, 7.206, -16.496], [4.267, 3.436, -16.447], [8.514, 3.392, -16.392], [8.514, 7.195, -16.304], [4.264, 1.276, -15.354], [4.263, 9.326, -15.267], [8.512, 1.259, -15.269], [8.51, 9.3, -15.006], [8.512, 5.272, -14.667], [6.339, 11.38, -14.415], [2.186, 11.378, -14.419], [2.286, 7.211, -14.323], [6.238, 7.211, -14.32], [2.215, 3.263, -14.273], [6.313, 3.261, -14.272], [4.264, 5.18, -13.806], [8.508, 0.356, -12.125], [8.513, 9.182, -12.068], [4.256, 11.995, -12.03], [2.212, 1.688, -11.937], [6.302, 1.684, -11.94], [8.507, 5.828, -11.859], [6.419, 7.559, -11.529], [2.103, 7.551, -11.528], [4.265, 6.018, -11.458], [8.508, 10.661, -9.664], [4.261, 10.64, -9.649], [2.125, 2.864, -9.64], [8.503, 4.432, -9.624], [6.385, 2.861, -9.642], [4.258, 4.422, -9.449], [2.177, 9.082, -9.386], [6.344, 9.082, -9.385], [8.499, 6.007, -7.476], [2.132, 1.504, -7.459], [6.373, 1.503, -7.459], [4.251, 0.053, -7.427], [2.116, 7.488, -7.413], [6.389, 7.488, -7.412], [8.5, 0.085, -7.397], [4.252, 6.06, -7.396], [0.0, 10.502, -5.309], [0.0, 4.501, -5.309], [4.248, 10.502, -5.309], [4.248, 4.501, -5.309], [6.372, 8.954, -5.309], [6.372, 2.953, -5.309], [2.124, 8.954, -5.309], [2.124, 2.953, -5.309], [0.0, 0.047, -3.186], [6.372, 7.501, -3.186], [0.0, 6.048, -3.186], [6.372, 1.5, -3.186], [4.248, 0.047, -3.186], [2.124, 7.501, -3.186], [4.248, 6.048, -3.186], [2.124, 1.5, -3.186], [0.0, 10.502, -1.062], [0.0, 4.501, -1.062], [4.248, 10.502, -1.062], [4.248, 4.501, -1.062], [6.372, 8.954, -1.062], [6.372, 2.953, -1.062], [2.124, 8.954, -1.062], [2.124, 2.953, -1.062], [0.0, 0.047, 1.062], [6.372, 7.501, 1.062], [0.0, 6.048, 1.062], [6.372, 1.5, 1.062], [4.248, 0.047, 1.062], [2.124, 7.501, 1.062], [4.248, 6.048, 1.062], [2.124, 1.5, 1.062], [0.0, 10.502, 3.186], [0.0, 4.501, 3.186], [4.248, 10.502, 3.186], [4.248, 4.501, 3.186], [6.372, 8.954, 3.186], [6.372, 2.953, 3.186], [2.124, 8.954, 3.186], [2.124, 2.953, 3.186], [0.0, 0.047, 5.309], [6.372, 7.501, 5.309], [0.0, 6.048, 5.309], [6.372, 1.5, 5.309], [4.248, 0.047, 5.309], [2.124, 7.501, 5.309], [4.248, 6.048, 5.309], [2.124, 1.5, 5.309], [2.117, 9.026, 7.349], [6.367, 8.977, 7.381], [2.122, 2.935, 7.419], [6.37, 2.927, 7.427], [4.263, 10.52, 7.465], [8.471, 10.521, 7.467], [8.493, 4.493, 7.464], [4.248, 4.494, 7.464], [0.014, 6.201, 9.46], [4.214, 6.201, 9.46], [2.115, 7.685, 9.502], [6.363, 7.586, 9.528], [2.117, 1.304, 9.568], [6.364, 1.487, 9.609], [4.34, 11.914, 9.682], [8.387, 11.914, 9.685], [2.123, 3.132, 11.344], [6.366, 3.254, 11.466], [0.095, 4.721, 11.622], [4.146, 4.726, 11.624], [2.112, 8.918, 11.778], [6.36, 8.684, 11.868], [4.272, 10.588, 12.145], [8.447, 10.587, 12.146], [2.114, 0.213, 12.275], [2.112, 6.33, 13.0], [6.36, 2.084, 13.791], [6.366, 6.404, 13.882], [2.116, 2.267, 13.914], [4.313, 4.375, 14.531], [8.416, 4.371, 14.53], [8.352, 8.416, 14.682], [4.37, 8.414, 14.681], [4.29, 0.392, 14.728], [8.432, 0.392, 14.727], [2.114, 10.398, 15.522], [6.363, 10.309, 15.699], [2.115, 6.39, 15.644], [6.365, 2.889, 15.998], [6.369, 5.84, 16.11], [2.119, 4.166, 16.648], [2.116, 0.453, 16.858], [2.118, 8.444, 16.909], [6.365, 0.533, 16.842], [6.365, 8.236, 16.899], [4.267, 10.413, 17.871], [-0.038, 10.413, 17.871], [4.18, 6.432, 17.966], [8.547, 6.434, 17.97], [4.212, 2.344, 17.988], [8.514, 2.343, 17.988], [6.364, 4.393, 18.693], [2.116, 4.418, 19.015], [6.364, 8.687, 19.234], [2.117, 8.869, 19.295], [6.366, 0.158, 19.189], [2.118, 0.006, 19.246], [6.365, 6.396, 20.101], [2.117, 6.521, 20.143], [6.364, 2.41, 20.13], [2.118, 2.308, 20.144], [4.26, 4.405, 21.166], [8.467, 4.405, 21.165], [4.261, 0.486, 21.272], [8.467, 0.487, 21.272], [4.253, 8.311, 21.279], [8.474, 8.311, 21.28], [6.366, 10.411, 21.982], [2.119, 10.384, 21.966], [6.366, 2.656, 22.508], [2.117, 2.754, 22.505], [6.367, 6.143, 22.488], [2.118, 6.072, 22.499], [6.365, 0.38, 23.439], [2.117, 0.441, 23.316], [6.362, 8.426, 23.387], [2.115, 8.374, 23.357], [4.231, 10.407, 24.431], [8.5, 10.407, 24.428], [4.247, 6.469, 24.598], [8.481, 6.47, 24.598], [4.242, 2.329, 24.622], [8.487, 2.329, 24.62]]}, "structure_relaxed_in_r2scan": {"lattice_angstrom": [[8.496, 0.0, 0.0], [0.0, 12.002, 0.0], [-2.144, 5.097, 42.178]], "species": ["Si", "Si", "Si", "Si", "Si", "Si", "Si", "Si", "Si", "Si", "Si", "Y", "Y", "Y", "Y", "Y", "Y", "P", "In", "Y", "In", "P", "P", "In", "P", "P", "In", "As", "As", "In", "As", "In", "As", "In", "In", "In", "P", "P", "In", "P", "P", "In", "In", "As", "As", "As", "As", "In", "In", "In", "In", "In", "P", "In", "P", "In", "P", "In", "P", "As", "As", "As", "As", "In", "In", "In", "In", "In", "P", "In", "P", "In", "P", "In", "P", "As", "As", "As", "As", "In", "In", "In", "In", "In", "P", "In", "P", "In", "P", "In", "P", "In", "In", "In", "In", "As", "As", "As", "As", "In", "In", "P", "P", "P", "P", "In", "In", "In", "In", "As", "As", "In", "In", "As", "As", "In", "In", "P", "P", "P", "Y", "Y", "Y", "Y", "Y", "Y", "Si", "P", "Si", "Si", "Si", "Si", "Si", "Si", "Si", "Si", "Y", "Y", "Y", "Y", "Y", "Y", "Si", "Si", "Si", "Si", "Si", "Si", "Si", "Si", "Si", "Si", "Y", "Y", "Y", "Y", "Y", "Y", "Si", "Si", "Si", "Si", "Si", "Si", "Si", "Si", "Si", "Si", "Y", "Y", "Y", "Y", "Y", "Y"], "cartesian_positions_angstrom": [[4.258, 11.294, -16.796], [8.506, 11.236, -16.615], [4.259, 7.211, -16.49], [4.261, 3.403, -16.472], [8.509, 3.373, -16.416], [8.507, 7.251, -16.358], [4.259, 1.273, -15.355], [4.259, 9.347, -15.293], [8.507, 1.258, -15.262], [8.506, 9.309, -15.054], [8.506, 5.26, -14.668], [6.325, 11.391, -14.444], [2.192, 11.391, -14.446], [2.265, 7.197, -14.335], [6.253, 7.197, -14.336], [2.207, 3.266, -14.271], [6.312, 3.266, -14.271], [4.259, 5.175, -13.831], [8.505, 0.358, -12.137], [8.504, 9.183, -12.086], [4.256, 11.982, -12.019], [2.204, 1.674, -11.908], [6.309, 1.672, -11.908], [8.504, 5.784, -11.894], [6.424, 7.567, -11.531], [2.088, 7.565, -11.53], [4.257, 6.072, -11.502], [8.503, 10.632, -9.65], [4.255, 10.623, -9.634], [2.121, 2.88, -9.646], [8.501, 4.446, -9.603], [6.386, 2.879, -9.646], [4.254, 4.44, -9.483], [2.172, 9.058, -9.401], [6.338, 9.058, -9.401], [8.499, 6.005, -7.485], [2.134, 1.509, -7.448], [6.369, 1.509, -7.448], [4.251, 0.046, -7.446], [2.117, 7.484, -7.4], [6.386, 7.484, -7.4], [8.499, 0.085, -7.42], [4.251, 6.049, -7.422], [0.0, 10.502, -5.309], [0.0, 4.501, -5.309], [4.248, 10.502, -5.309], [4.248, 4.501, -5.309], [6.372, 8.954, -5.309], [6.372, 2.953, -5.309], [2.124, 8.954, -5.309], [2.124, 2.953, -5.309], [0.0, 0.047, -3.186], [6.372, 7.501, -3.186], [0.0, 6.048, -3.186], [6.372, 1.5, -3.186], [4.248, 0.047, -3.186], [2.124, 7.501, -3.186], [4.248, 6.048, -3.186], [2.124, 1.5, -3.186], [0.0, 10.502, -1.062], [0.0, 4.501, -1.062], [4.248, 10.502, -1.062], [4.248, 4.501, -1.062], [6.372, 8.954, -1.062], [6.372, 2.953, -1.062], [2.124, 8.954, -1.062], [2.124, 2.953, -1.062], [0.0, 0.047, 1.062], [6.372, 7.501, 1.062], [0.0, 6.048, 1.062], [6.372, 1.5, 1.062], [4.248, 0.047, 1.062], [2.124, 7.501, 1.062], [4.248, 6.048, 1.062], [2.124, 1.5, 1.062], [0.0, 10.502, 3.186], [0.0, 4.501, 3.186], [4.248, 10.502, 3.186], [4.248, 4.501, 3.186], [6.372, 8.954, 3.186], [6.372, 2.953, 3.186], [2.124, 8.954, 3.186], [2.124, 2.953, 3.186], [0.0, 0.047, 5.309], [6.372, 7.501, 5.309], [0.0, 6.048, 5.309], [6.372, 1.5, 5.309], [4.248, 0.047, 5.309], [2.124, 7.501, 5.309], [4.248, 6.048, 5.309], [2.124, 1.5, 5.309], [2.12, 9.021, 7.367], [6.368, 8.979, 7.398], [2.122, 2.92, 7.448], [6.37, 2.926, 7.448], [4.259, 10.524, 7.454], [8.478, 10.523, 7.454], [8.498, 4.492, 7.447], [4.241, 4.492, 7.447], [0.019, 6.181, 9.47], [4.216, 6.182, 9.47], [2.117, 7.667, 9.495], [6.366, 7.565, 9.512], [2.118, 1.322, 9.536], [6.366, 1.458, 9.582], [4.323, 11.913, 9.699], [8.409, 11.913, 9.698], [2.118, 3.123, 11.391], [6.365, 3.245, 11.462], [0.078, 4.722, 11.629], [4.158, 4.724, 11.629], [2.115, 8.915, 11.796], [6.364, 8.637, 11.899], [4.286, 10.58, 12.12], [8.441, 10.581, 12.119], [2.115, 0.195, 12.389], [2.117, 6.326, 12.981], [6.363, 2.149, 13.794], [6.363, 6.446, 13.917], [2.116, 2.283, 13.97], [4.325, 4.391, 14.557], [8.404, 4.391, 14.557], [8.327, 8.388, 14.738], [4.399, 8.39, 14.738], [4.343, 0.452, 14.763], [8.384, 0.454, 14.763], [2.115, 10.426, 15.543], [6.363, 10.315, 15.791], [2.117, 6.444, 15.594], [6.364, 2.955, 16.04], [6.365, 5.762, 16.16], [2.116, 4.266, 16.643], [2.116, 0.497, 16.856], [2.116, 8.462, 16.9], [6.364, 0.577, 16.822], [6.364, 8.187, 16.866], [4.27, 10.408, 17.875], [-0.039, 10.408, 17.875], [4.156, 6.468, 17.953], [8.573, 6.467, 17.953], [4.208, 2.363, 17.971], [8.521, 2.363, 17.972], [6.364, 4.407, 18.652], [2.117, 4.417, 19.009], [6.363, 8.636, 19.194], [2.115, 8.85, 19.283], [6.363, 0.19, 19.163], [2.115, 0.016, 19.23], [6.364, 6.387, 20.074], [2.116, 6.539, 20.139], [6.364, 2.417, 20.086], [2.116, 2.286, 20.11], [4.251, 4.399, 21.135], [8.477, 4.4, 21.135], [4.259, 0.505, 21.275], [8.468, 0.504, 21.275], [4.253, 8.308, 21.289], [8.474, 8.308, 21.289], [6.364, 10.416, 22.088], [2.116, 10.403, 21.952], [6.363, 2.582, 22.442], [2.115, 2.601, 22.451], [6.365, 6.214, 22.434], [2.117, 6.209, 22.473], [6.364, 0.418, 23.454], [2.116, 0.376, 23.361], [6.363, 8.404, 23.408], [2.115, 8.441, 23.378], [4.265, 10.399, 24.508], [8.463, 10.4, 24.507], [4.264, 6.509, 24.604], [8.463, 6.509, 24.604], [4.259, 2.302, 24.622], [8.467, 2.302, 24.622]]}}], "notes_on_the_results": {"notes": ["at electron barriers under 0.10 eV the Fermi level is inside r²SCAN's own conduction band, whose electrons may hold the barrier up", "in its cell the two crystals have mixed, so the interface isn't abrupt: the barrier there is that of the mixed layer found, and not of the contact's own crystal and face, and the interface energy includes the heat of that reaction, as far as this thin cell and short search let it go", "the search could add or remove atoms at the chemical potentials given, as if from a reservoir, and the interface energy includes what that gained; had the two crystals been their only source, with pure elements left over or the alloy's proportions shifted, the same cells would give 0.45 J/m², or less if those elements reacted in turn"]}, "run_times": ["structure search with the learned potential PET-MAD (174 atoms): 822 s on 16 vCPUs (AMD EPYC).", "r²SCAN relaxation in our DFT code (174 atoms): 194 s on 16 vCPUs (AMD EPYC).", "r²SCAN single point in our DFT code (174 atoms): 354 s on 60 vCPUs (Intel Xeon)."]}